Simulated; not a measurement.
{"formula": "Mg4Ta2O9", "space_group": "P-3c1", "property": "relaxed structure and ground state", "method": {"name": "r²SCAN", "program": "dft", "spin_orbit_shift_from": {"band gap": "r²SCAN+SOC", "formation energy": "r²SCAN+SOC"}, "in_general": "The crystal is relaxed with density functional theory in a plane-wave PAW code, using r²SCAN, a meta-GGA functional, with spin. DFT starts from a learned potential's guess (PET-MAD or PET-OMat) where that lies near the starting structure, and from the starting structure too where the guess goes far. A few collinear magnetic orders are tried wherever a moment survives, and the relaxation keeps the starting symmetry unless such an order lowers it. All this is at 0 K, for perfectly ordered crystals, without zero-point energy, spin–orbit coupling, a Hubbard U or long-range dispersion forces."}, "structure": {"cell": {"a": 5.155, "c": 14.029}, "sites": [["Mg", "4d", "1/3", "2/3", 0.0162], ["Mg", "4d", "1/3", "2/3", 0.3094], ["Ta", "4c", 0, 0, 0.1427], ["O", "6f", 0.2885, 0, 0.25], ["O", "12g", 0.0287, 0.3467, 0.9153]], "relaxed_in": "r²SCAN", "starting_structure": "a measured one from the Crystallography Open Database", "before_relaxation": {"space_group": "P-3c1", "cell": {"a": 5.165, "c": 14.046}, "sites": [["Mg", "4d", "1/3", "2/3", 0.0164], ["Mg", "4d", "1/3", "2/3", 0.3085], ["Ta", "4c", 0, 0, 0.1426], ["O", "6f", 0.29, 0, 0.25], ["O", "12g", 0.033, 0.351, 0.914]]}}, "values": {"volume_Å3_per_atom": 10.76, "density_g_per_cm3": 6.2, "formation_energy_eV_per_atom": -3.098, "cohesive_energy_eV_per_atom": 6.32, "band_gap_eV": 4.85, "least_direct_gap_eV": 4.85, "formation_energy_with_spin_orbit_eV_per_atom": -3.096, "band_gap_with_spin_orbit_eV": 4.79, "magnetic_order": "none"}, "measured": ["Measured at an unlisted temperature: a = 5.165 Å and c = 14.046 Å (Halle and Müller-Buschbaum, Zeitschrift für anorganische und allgemeine Chemie, 1988; COD 2002422). The relaxed volume is 0.5% smaller. In the measured cell, the relaxed fractional coordinates put every atom within 0.03 Å of its measured place."], "notes_on_the_results": {"notes": ["Relaxed Mg₄Ta₂O₉: space group P-3c1, 30 atoms in the primitive cell, 10.76 Å³ per atom, 6.20 g/cm³", "Neighbours: Mg1 has 6 O (3 at 2.07 and 3 at 2.14 Å) [MgO₆ octahedron, angles 81 to 100°]. Mg2 has 6 O (3 at 2.02 and 3 at 2.19 Å) [MgO₆ octahedron, angles 79 to 104°]. Ta has 6 O (3 at 1.90 and 3 at 2.12 Å) [TaO₆ octahedron, uneven bonds, angles 75 to 103°]. O1 has 2 Mg at 2.02 Å and 2 Ta at 2.12 Å. O2 has 1 Ta at 1.90 Å and 3 Mg (1 at 2.07, 1 at 2.14 and 1 at 2.19 Å). The shortest Mg–Mg distance is 2.90 Å, Ta–Ta 3.01 Å and Mg–Ta 3.05 Å.", "Formation energy: −3.098 eV per atom, from hcp Mg (space group P6_3/mmc), bcc Ta (space group Im-3m) and O₂ molecules.", "Magnetism: no moments survive from a start with parallel spins.", "Band gap (r²SCAN): 4.85 eV, direct, at Γ. The valence bands are as high at K, to within 0.01 eV.", "Band gap in r²SCAN, with spin–orbit coupling: 4.79 eV, against 4.85 eV without it. With it the gap is direct, or nearly so.", "In r²SCAN the coupling raises the formation energy by 0.002 eV per atom, to −3.096."]}, "run_times": {"this_calculation": ["r²SCAN single point, 2 runs (30 atoms, 36 k-points): 8 s and 45 s (spin-polarised) on 4 vCPUs (Intel Xeon).", "r²SCAN single point (30 atoms, 144 k-points): 10 s on 16 vCPUs (AMD EPYC).", "r²SCAN relaxation (30 atoms, 36 k-points, 5 steps): 24 s on 16 vCPUs (AMD EPYC).", "r²SCAN single point with band energies (30 atoms, 36 k-points, bands at 49 k-points): 13 s on 16 vCPUs (Intel Xeon).", "r²SCAN single point with band energies (30 atoms, 36 k-points, bands at 16 k-points): 31 s on 4 vCPUs (Intel Xeon).", "r²SCAN+SOC single point with band energies (30 atoms, 36 k-points, bands at 9 k-points): 68 s on 16 vCPUs (AMD EPYC).", "Together these used 36 vCPU-minutes."]}}